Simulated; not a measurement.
{"series": "CHC(O)CCHCHC*, on the clean faces of conductors", "what_changes": "the face", "about": "These values are gathered from the members' own records, and the series may have further members that aren't given here. A pair of members is compared in the methods that have both. The methods disagree on it if two put it in opposite orders, each by more than any stated margin, and it's otherwise too close to tell if one is within that margin. Signs are counted likewise. A percentage is null where the mean size is within the margin. Agreement between methods doesn't show that they're right.", "quantities": [{"quantity": "the energy of 6 CH4(g) + H2O(g) → CHC(O)CCHCHC* + 11.5 H2(g), in eV", "methods_and_checks": ["Plane-wave PAW DFT. rev-vdW-DF2 made the structures and vibrations, from starts that learned potentials proposed, and r²SCAN+rVV10, optB88-vdW and RPBE are single points on those structures. optB88-vdW is close kin to rev-vdW-DF2, so their agreement shows little, and RPBE has no dispersion, so it binds large fragments too weakly. A star marks what is adsorbed. Each fragment is alone in its cell on a clean face, where a film that grows is crowded and rough. Energies are electronic, with no zero-point energy unless they say so. Against 9 binding energies of H, O and small molecules on Ru, Rh and Ir, derived from measurements, the mean absolute error was 0.33 eV (29% of the mean size) in rev-vdW-DF2, 0.49 (43%) in r²SCAN+rVV10, 0.33 (29%) in optB88-vdW and 0.29 (25%) in RPBE. In rev-vdW-DF2, all of them were too strong. RPBE's error is mostly that of NH₃ and two alkanes, which it binds too weakly or not at all. In rev-vdW-DF2, 7 differences between them of over 0.2 eV (0.61 on average) were 25% off, and 100% had the right sign. So rev-vdW-DF2 missed our pass mark (0.2 eV and 25%, with differences under 50% off and 85% right in sign). Trends between faces are barely tested. No measured case had a halogen, a precursor or a large ligand, or was on Mo or a compound."], "members": [{"member": "Pt(111)", "rev-vdW-DF2": 7.26, "r²SCAN+rVV10": 7.85, "optB88-vdW": 7.3, "RPBE": 9.44}, {"member": "Rh(211)", "rev-vdW-DF2": 5.98, "r²SCAN+rVV10": 6.53, "optB88-vdW": 6.14, "RPBE": 8.72}], "agreement": {"margin": 0.05, "all methods but RPBE": {"on_each_member's_sign": {"agree": 2, "disagree": 0}, "on_each_pair's_order": {"agree": 1, "disagree": 0}}, "all methods": {"on_each_member's_sign": {"agree": 2, "disagree": 0}, "on_each_pair's_order": {"agree": 1, "disagree": 0}}, "r²SCAN+rVV10 against rev-vdW-DF2": {"on_each_member's_sign": {"agree": 2, "disagree": 0}, "on_each_pair's_order": {"agree": 1, "disagree": 0}, "mean_difference": 0.57, "mean_absolute_difference_as_percent_of_the_mean_size": 8.6, "mean_absolute_difference_in_changes_between_members_as_percent_of_their_mean_size": 3.1}, "optB88-vdW against rev-vdW-DF2": {"on_each_member's_sign": {"agree": 2, "disagree": 0}, "on_each_pair's_order": {"agree": 1, "disagree": 0}, "mean_difference": 0.1, "mean_absolute_difference_as_percent_of_the_mean_size": 1.5, "mean_absolute_difference_in_changes_between_members_as_percent_of_their_mean_size": 9.4}, "RPBE against rev-vdW-DF2": {"on_each_member's_sign": {"agree": 2, "disagree": 0}, "on_each_pair's_order": {"agree": 1, "disagree": 0}, "mean_difference": 2.46, "mean_absolute_difference_as_percent_of_the_mean_size": 37.2, "mean_absolute_difference_in_changes_between_members_as_percent_of_their_mean_size": 43.8}}}]}